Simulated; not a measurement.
{"series": "Zr on B's site in cubic BN, at each charge, as a scatterer of heat", "what_changes": "the charge", "about": "These values are gathered from the members' own records, and the series may have further members that aren't given here. A pair of members is compared in the methods that have both. The methods disagree on it if two put it in opposite orders, each by more than any stated margin, and it's otherwise too close to tell if one is within that margin. Signs are counted likewise. A percentage is null where the mean size is within the margin. Agreement between methods doesn't show that they're right.", "quantities": [{"quantity": "the thermal resistivity that 1e20 defects per cm³ add at 300 K, in m K/kW", "methods_and_checks": ["Each value is from VASP's force constants in that method, our T-matrix for one defect, and phono3py's Boltzmann equation, with our own sum over the three lowest branches. HSE06 and PBEsol take part of their force constants from r²SCAN, so the three aren't independent. Scattering by free carriers is left out, and for dopants that give them the measured added resistivity is typically four times r²SCAN's. For other impurities r²SCAN's is typically off by a factor of 1.6, either way. Both missed our pass mark of 1.5. Defects nearly always lower the conductivity, so the tally of signs says little here."], "members": [{"member": "a charge of +1", "r²SCAN": 2.57, "HSE06": 2.41, "PBEsol": 2.44}, {"member": "a charge of 0", "note": "It's rough in every method, for a reason that its own record gives.", "r²SCAN": 2.9, "HSE06": 2.62, "PBEsol": 2.69}], "agreement": {"all methods": {"on_each_member's_sign": {"agree": 2, "disagree": 0}, "on_each_pair's_order": {"agree": 1, "disagree": 0}}, "HSE06 against r²SCAN": {"on_each_member's_sign": {"agree": 2, "disagree": 0}, "on_each_pair's_order": {"agree": 1, "disagree": 0}, "mean_difference": -0.22, "mean_absolute_difference_as_percent_of_the_mean_size": 8.0, "mean_absolute_difference_in_changes_between_members_as_percent_of_their_mean_size": 36.4}, "PBEsol against r²SCAN": {"on_each_member's_sign": {"agree": 2, "disagree": 0}, "on_each_pair's_order": {"agree": 1, "disagree": 0}, "mean_difference": -0.17, "mean_absolute_difference_as_percent_of_the_mean_size": 6.2, "mean_absolute_difference_in_changes_between_members_as_percent_of_their_mean_size": 24.2}}}, {"quantity": "the fall in the conductivity, as a mean over directions, at 300 K with 1e20 defects per cm³, in per cent", "methods_and_checks": ["Each value is from VASP's force constants in that method, our T-matrix for one defect, and phono3py's Boltzmann equation, with our own sum over the three lowest branches. HSE06 and PBEsol take part of their force constants from r²SCAN, so the three aren't independent. Scattering by free carriers is left out, and for dopants that give them the measured added resistivity is typically four times r²SCAN's. For other impurities r²SCAN's is typically off by a factor of 1.6, either way. Both missed our pass mark of 1.5. Defects nearly always lower the conductivity, so the tally of signs says little here."], "members": [{"member": "a charge of +1", "r²SCAN": 66.9, "HSE06": 67.9, "PBEsol": 67.3}, {"member": "a charge of 0", "note": "It's rough in every method, for a reason that its own record gives.", "r²SCAN": 69.6, "HSE06": 69.7, "PBEsol": 69.4}], "agreement": {"margin": 1.0, "all methods": {"on_each_member's_sign": {"agree": 2, "disagree": 0}, "on_each_pair's_order": {"agree": 1, "disagree": 0}}, "HSE06 against r²SCAN": {"on_each_member's_sign": {"agree": 2, "disagree": 0}, "on_each_pair's_order": {"agree": 1, "disagree": 0}, "mean_difference": 0.55, "mean_absolute_difference_as_percent_of_the_mean_size": 0.8, "mean_absolute_difference_in_changes_between_members_as_percent_of_their_mean_size": 33.3}, "PBEsol against r²SCAN": {"on_each_member's_sign": {"agree": 2, "disagree": 0}, "on_each_pair's_order": {"agree": 1, "disagree": 0}, "mean_difference": 0.1, "mean_absolute_difference_as_percent_of_the_mean_size": 0.4, "mean_absolute_difference_in_changes_between_members_as_percent_of_their_mean_size": 22.2}}}, {"quantity": "the guest's mean stiffness against being moved alone, as a change in per cent from that of the atom that it replaces", "methods_and_checks": ["Each value is from VASP's force constants in that method, our T-matrix for one defect, and phono3py's Boltzmann equation, with our own sum over the three lowest branches. HSE06 and PBEsol take part of their force constants from r²SCAN, so the three aren't independent. Scattering by free carriers is left out, and for dopants that give them the measured added resistivity is typically four times r²SCAN's. For other impurities r²SCAN's is typically off by a factor of 1.6, either way. Both missed our pass mark of 1.5."], "members": [{"member": "a charge of +1", "r²SCAN": 26.0, "HSE06": 21.0, "PBEsol": 22.0}, {"member": "a charge of 0", "note": "It's rough in every method, for a reason that its own record gives.", "r²SCAN": 9.0, "HSE06": 6.0, "PBEsol": 15.0}], "agreement": {"margin": 2.0, "all methods": {"on_each_member's_sign": {"agree": 2, "disagree": 0}, "on_each_pair's_order": {"agree": 1, "disagree": 0}}, "HSE06 against r²SCAN": {"on_each_member's_sign": {"agree": 2, "disagree": 0}, "on_each_pair's_order": {"agree": 1, "disagree": 0}, "mean_difference": -4.0, "mean_absolute_difference_as_percent_of_the_mean_size": 22.9, "mean_absolute_difference_in_changes_between_members_as_percent_of_their_mean_size": 11.8}, "PBEsol against r²SCAN": {"on_each_member's_sign": {"agree": 2, "disagree": 0}, "on_each_pair's_order": {"agree": 1, "disagree": 0}, "mean_difference": 1.0, "mean_absolute_difference_as_percent_of_the_mean_size": 28.6, "mean_absolute_difference_in_changes_between_members_as_percent_of_their_mean_size": 58.8}}}]}